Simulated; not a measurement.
{"formula": "NpRh3H", "space_group": "Pm-3m", "property": "relaxed structure and formation energy", "method": {"name": "r²SCAN", "program": "dft", "known_error": "On compounds of Pa to Cm in our tests, with or without rVV10, it missed over 50 measured formation enthalpies by 0.07 to 0.08 eV per atom and 147 volumes by 2.2% on average."}, "notes": ["A learned potential took the relaxation's first steps, and DFT finished it. No distortion of lower symmetry was looked for, except any that an order of spins or orbitals brings, so the crystal may be unstable against one.", "The values with spin–orbit coupling rest on a further run, with no atom moved and the spins started along c. All the others leave it out. With Pa to Cm we haven't tested the coupling's effect on the formation energy against measurement, and it can differ much between functionals and between programs.", "The hull is built from a list of measured and predicted phases of these elements, in the same method. Most of those were relaxed by a learned potential and then loosely by DFT, which in a few left the potential's cell as it was.", "In our tests the cohesive energies of 22 transition metals missed by 0.4 eV per atom on average, and a compound carries its elements' errors in proportion.", "In our tests the cohesive energies of Th to Cm missed by up to 1 eV per atom.", "The states at the Fermi level are averaged over about 0.1 eV.", "The formation energy leaves out zero-point energy, which matters with so much hydrogen.", "The formation energy is relative to α-Np, fcc Rh and H₂ molecules.", "Our list of phases has no other structure of this formula, so none was compared.", "A partly filled 5f shell has several states in r²SCAN, and a calculation can end in one that is up to 0.1 eV per atom above the lowest, with another gap and another ranking of the magnetic orders. In our tests, r²SCAN's volumes for metals with moments on uranium, plutonium or americium ran from 6% too small to 15% too large.", "The moments on neptunium are the spins alone, without the orbital moment, which opposes the spin and is usually as large or larger. The real moments on neptunium, and their order, may be quite different, and in many such metals they vanish.", "Neptunium has no stable isotope, so this crystal is radioactive.", "DFT can miss strong correlation in the 5f bands of neptunium, so the real states at the Fermi level may be quite different.", "r²SCAN can give a metal moments that are too large, or that the real one lacks, and can choose the wrong order."], "caution": "Some of these results are doubtful; see the notes after them.", "values": {"formation_energy_eV_per_atom": -0.504, "energy_above_hull_meV_per_atom": 0, "cohesive_energy_eV_per_atom": 5.11, "band_gap_eV": 0.0, "states_at_fermi_level_per_eV_per_atom": 0.82, "unenhanced_sommerfeld_coefficient_mJ_per_K2_per_mol_of_atoms": 1.94, "density_g_per_cm3": 13.47, "volume_Å3_per_atom": 13.48, "magnetic_order": "antiferromagnetic", "kind_of_order_is_decided_in_this_method": false, "net_moment_μB_per_formula_unit": 0.0, "formation_energy_with_spin_orbit_eV_per_atom": -0.516, "band_gap_with_spin_orbit_eV": 0.0, "states_at_fermi_level_with_spin_orbit_per_eV_per_atom": 0.94, "dimensions_of_bonding": 3, "is_polar": false, "nearest_neighbours_Å": {"Rh–H": 2.03, "Np–Rh": 2.88}, "neighbours": {"Np": "12 Rh at 2.88 Å [cuboctahedron]", "Rh": "2 H at 2.03 Å (180° apart), 4 Np at 2.88 Å and 8 Rh at 2.88 Å", "H": "6 Rh at 2.03 Å [HRh₆ octahedron]"}, "lowest_mixture_of_other_formulas": [{"formula": "Np3Rh9H2", "space_group": "P-3m1", "share_of_atoms": 0.862, "formation_energy_eV_per_atom": -0.519, "structure_is_from": "Alexandria"}, {"formula": "NpRhH5", "space_group": "Immm", "share_of_atoms": 0.108, "formation_energy_eV_per_atom": -0.448, "structure_is_from": "Alexandria"}, {"formula": "Rh", "share_of_atoms": 0.031}], "energy_above_that_mixture_meV_per_atom": -8}, "structure": {"cell": {"a": 4.07}, "sites": [["Np", "1a", 0, 0, 0], ["Rh", "3c", 0, 0.5, 0.5], ["H", "1b", 0.5, 0.5, 0.5]], "relaxed_in": "r²SCAN", "before_relaxation": {"source": "a calculated one from the Alexandria database", "space_group": "Pm-3m", "cell": {"a": 4.08}, "sites": [["Np", "1a", 0, 0, 0], ["Rh", "3c", 0, 0.5, 0.5], ["H", "1b", 0.5, 0.5, 0.5]]}}, "notes_on_the_results": {"notes": ["The relaxed crystal is itself among the listed phases, one from Alexandria.", "In its magnetic order, a distortion strains the crystal by up to 0.2%, which is averaged out in the structure that is given.", "Its orders lie further apart than couplings of spins could put them, mostly by their fillings of the 5f orbitals, so the order is in doubt."]}, "run_times": {"relaxation_and_ground_state": ["The learned potential PET-OMat, first guess at the structure, which DFT may not use (5 atoms): 11 s on 4 vCPUs (AMD EPYC).", "r²SCAN single point, 11 runs: from 8 s (5 atoms, 500 k-points, light settings) to 1.7 min (10 atoms, 648 k-points, spin-polarised) on 4 vCPUs (Intel Xeon), summing to 5.5 min.", "r²SCAN relaxation (5 atoms, 9×9×9 k-mesh, spin-polarised, 5 steps): 52 s on 4 vCPUs (Intel Xeon).", "r²SCAN relaxation (10 atoms, 648 k-points, spin-polarised, 5 steps): 1.9 min on 16 vCPUs (Intel Xeon).", "r²SCAN single point with band energies, 2 runs (10 atoms, 648 k-points, bands at 163 k-points, spin-polarised): 49 to 55 s each on 16 vCPUs (Intel Xeon).", "r²SCAN single point with density of states (10 atoms, 175 k-points, 1,400-point k-mesh for the density of states, spin-polarised): 34 s on 16 vCPUs (Intel Xeon).", "r²SCAN+SOC single point with density of states (10 atoms, 175 k-points, 1,400-point k-mesh for the density of states): 7.5 min on 16 vCPUs (Intel Xeon).", "Together these used 3.6 vCPU-hours."]}}